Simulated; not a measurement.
{"formula": "NbAuAl", "space_group": "P-6m2", "property": "optical response and colour of a metal", "method": {"name": "r²SCAN", "program": "dft", "known_error": "In our tests on 21 metals, its reflectance near 633 nm missed the measured one by 4 percentage points in the median, but by 19 to 28 in copper, TiN and AuAl₂, and in an earlier test by 38 in VN."}, "notes": ["The spectrum is that of independent particles, without local fields or spin–orbit coupling. The free electrons' damping isn't calculated, but taken as 0.1 eV. The transitions between bands are smeared by 0.1 eV, and their lifetimes, which would smooth peaks and dips, are left out.", "A reflectance is a flat surface's at normal incidence, and the colour is that of its mirror reflection in daylight. They and ε are means over polarisations. The film is free-standing and has that mean ε, and the sunlight is AM1.5G. The sphere is far smaller than the wavelength, and a value for a range is a mean over photon energy.", "r²SCAN puts the filled d bands of Au too high, so any transitions from them begin too low, in a true metal by some tenths of an eV.", "The lowest plasmon is taken as the first energy at which ε₁ rises through zero with an ε₂ under 2, or under 5 if that zero is sharp. The strongest peak of energy loss can lie far higher. Over 8 eV ε₁ often grazes zero, so the plasmon can be many eV wide, and another zero could have counted. Its energy hasn't been tested against measurement."], "structure": {"cell": {"a": 4.385, "c": 3.038}, "sites": [["Nb", "1a", 0, 0, 0], ["Au", "1d", "1/3", "2/3", 0.5], ["Al", "1f", "2/3", "1/3", 0.5]], "relaxed_in": "r²SCAN", "starting_structure": "a calculated one from the Alexandria database"}, "values": {"unscreened_plasma_energy_of_free_electrons_eV": 3.03, "least_unscreened_plasma_energy_over_polarisations_eV": 2.91, "polarisation_of_plasmon_and_onset": "none, as they are those of the mean ε", "lowest_plasmon_eV": 13.89, "interband_onset_eV": null, "reflectance_percent": {"450 nm": 49, "550 nm": 53, "633 nm": 53, "650 nm": 53}, "permittivity_at_633_nm": {"ε1": 4.6, "ε2": 23}, "interband_ε2": {"0.5 eV": 25, "0.75 eV": 33, "1 eV": 38, "1.25 eV": 33, "1.5 eV": 25, "2 eV": 23, "3 eV": 10, "5 eV": 13}, "colour_CIELAB": {"L*": 78, "a*": -3, "b*": 4, "C*": 4}, "sunlight_absorbed_by_an_opaque_piece_percent": 46, "daylight_through_a_10_nm_film_percent": 21, "width_of_hyperbolic_range_eV": 0.0, "absorption_of_a_small_sphere_in_water_um2_per_um3": {"400 to 700 nm": 16, "700 to 1350 nm": 4.5}, "mean_interband_ε2_from_800_to_2500_nm": 32}, "ground_state": {"method": "r²SCAN", "program": "dft", "energy_above_hull_meV_per_atom": 113, "magnetic_order": "none"}, "notes_on_the_results": {"notes": ["The free electrons' plasma energy is 3.03 eV (3.1 across c and 2.9 along c). The mean ε₁ first rises through zero at 0.46 eV, but with an ε₂ of 35 that is too damped to count as a plasmon. The lowest zero that is sharp, or has little loss, is the plasmon at 13.89 eV.", "Up to 8 eV, the mean ε₂ of the transitions between bands has local peaks of 38 at 1.0 eV and 17 at 4.6 eV. It is already over 1 at 0.3 eV, the lowest energy that is looked at, so no onset is given. A clear window, in which it stays under 1 just above the plasmon, is looked for only where the plasmon lies under 5 eV.", "At 633 nm, depending on the polarisation, it reflects 54% across c and 51% along c, a contrast of 3 points.", "Between 0.5 and 5 eV, a small sphere of it in water absorbs with its most prominent peak at 3.24 eV, where its cross-section for each volume is 31 μm² per μm³ and ε is −0.06 + 7.9i for the polarisation that absorbs most. The sphere's plasmon needs ε₁ near −3.5 and a small ε₂.", "From 2.82 eV to 3.24 eV, ε₁ is negative for one polarisation and positive for another, and that is the widest of several such stretches. But to count as hyperbolic it has to be larger in size than ε₂ in both, and no such range is 0.05 eV wide. Within that stretch it comes nearest at 2.92 eV, where ε is −1.5 + 12i across c and 1.3 + 9.4i along c."]}, "run_times": {"this_property": ["r²SCAN single point with independent-particle optics (3 atoms, 1,400 k-points, 39 bands, k·p interpolation between the k-points): 42 s on 4 vCPUs (Intel Xeon)."]}}